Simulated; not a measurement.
{"material": "amorphous Ge₃₈As₃₁Se₃₁", "nominal_atomic_percent": {"As": 31.0, "Ge": 38.0, "Se": 31.0}, "how_its_cells_were_made": "A learned potential (a NEP) cooled 6 melts of about 100 atoms (starting temperature 1200 K) at 0.7 K/ps, under 0.3 GPa, and another, PET-MAD, annealed them. VASP, in r²SCAN+rVV10 without spin, then relaxed each glass's atoms and volume at 0 K. The melts were cooled under a load, which was chosen to bring six trial glasses near their measured densities. So fast a quench leaves more disorder than a real glass has, and the composition may really crystallise or unmix.", "cell": "Number 3 of 6. One cell's values scatter about the glass's.", "atoms_in_the_cell": {"As": 30, "Ge": 37, "Se": 30}, "structure": {"method": "A learned potential's quench, last relaxed in r²SCAN+rVV10 by our DFT code.", "cubic_cell_side_angstrom": 13.526, "positions_angstrom": {"As": [[6.42, 2.83, 2.86], [11.3, 7.67, 8.39], [12.34, 9.77, 7.53], [3.24, 3.2, 9.59], [0.33, 5.66, 3.95], [6.97, 3.68, 5.18], [5.85, 1.72, 6.31], [10.95, 1.12, 10.52], [1.09, 11.75, 9.61], [9.12, 4.43, 1.91], [5.18, 4.84, 2.12], [6.41, 5.55, 0.11], [4.9, 4.88, 10.35], [10.12, 1.78, 1.03], [4.54, 1.53, 3.63], [4.53, 8.35, 9.04], [2.14, 8.73, 5.79], [7.28, 2.31, 8.38], [13.08, 2.36, 10.12], [4.2, 6.04, 8.33], [1.07, 9.42, 8.7], [10.95, 8.45, 2.9], [9.79, 11.17, 9.52], [10.87, 4.29, 3.64], [2.67, 3.12, 3.64], [12.33, 12.86, 11.87], [3.33, 7.17, 2.12], [12.88, 8.88, 5.29], [9.75, 8.12, 0.5], [3.89, 4.66, 5.1]], "Ge": [[0.41, 8.22, 10.77], [1.83, 5.09, 8.69], [10.47, 5.81, 0.35], [1.86, 1.38, 11.83], [9.75, 2.48, 12.25], [10.22, 6.59, 4.35], [7.42, 4.3, 10.06], [7.7, 0.83, 1.49], [4.06, 5.86, 12.68], [2.5, 6.66, 4.39], [9.58, 7.55, 6.59], [1.43, 8.64, 1.48], [3.07, 10.22, 4.05], [2.83, 4.21, 1.26], [7.02, 8.19, 9.0], [9.81, 0.64, 4.79], [11.9, 13.33, 3.73], [8.06, 10.28, 8.01], [4.83, 8.81, 3.13], [3.23, 0.41, 1.64], [7.51, 7.49, 1.22], [4.47, 12.01, 12.07], [3.17, 12.73, 8.51], [1.88, 8.98, 12.58], [3.78, 2.9, 7.13], [4.46, 8.91, 6.71], [10.19, 8.86, 10.25], [9.4, 3.04, 5.14], [12.75, 4.83, 9.23], [2.09, 11.32, 11.85], [10.85, 13.07, 0.24], [9.72, 1.88, 8.35], [6.98, 0.61, 10.13], [4.69, 11.36, 7.01], [1.39, 0.46, 4.45], [8.05, 12.0, 11.05], [13.04, 7.29, 2.29]], "Se": [[7.65, 6.42, 7.49], [4.54, 0.36, 10.44], [4.13, 8.3, 12.35], [4.02, 12.23, 4.89], [12.87, 6.52, 5.95], [0.92, 5.84, 10.91], [6.85, 12.28, 7.51], [7.27, 2.4, 11.88], [1.5, 10.83, 2.42], [5.07, 12.5, 0.75], [0.05, 2.86, 12.41], [8.71, 11.98, 13.34], [13.26, 1.55, 2.95], [6.57, 9.59, 1.74], [9.08, 9.79, 5.93], [3.65, 2.23, 13.48], [11.9, 8.69, 11.92], [12.81, 5.61, 0.62], [8.23, 7.83, 11.14], [5.89, 7.87, 5.06], [10.55, 3.76, 7.12], [7.96, 6.2, 3.3], [10.23, 4.76, 11.72], [13.29, 12.31, 5.37], [2.15, 1.03, 7.25], [0.91, 12.87, 13.28], [10.15, 13.44, 7.06], [7.95, 13.18, 3.69], [11.45, 11.68, 2.06], [6.16, 10.54, 11.27]]}}, "density": {"method": "The volume that VASP's r²SCAN+rVV10 gave after the learned potential's quench.", "known_error": "It was about 4% under the measured density in 32 chalcogenide glasses and films.", "g_per_cm3": 4.9}, "thermal_conductivity": {"method": "Calculated by the harmonic theory of Allen and Feldman, in r²SCAN+rVV10 without spin, by our plane-wave PAW DFT code. That relaxed the cell's atoms again at its volume, to 0.003 eV/Å, and found its force constants by perturbation theory, at 300 eV and Γ. They were interpolated to 4×4×4 wavevectors. The long-ranged forces of the Born charges are left out in this cell, where the filled and empty levels at that k-point, which may be a defect's, lie within 0.5 eV, and the levels there are smeared by 0.05 eV. A mode's diffusivity sums its couplings to the others by the heat flux, and we gave that sum's delta function a Gaussian's standard deviation of 0.46 meV, which is four spacings of the lower half of the modes. The modes have Bose–Einstein statistics, and the structure is frozen at every temperature. Anharmonicity, the long free paths of sound waves, any electrons' heat and a film's interfaces are left out.", "known_error": "It usually reads low, and it failed its check on changes. For about 35 chalcogenide glasses and films at room temperature, it gave a median of about 0.75 of the measured value, and 0.6 to 1.15 for eight in ten. Most bulk selenides read about 0.7, as did Ge₂Sb₂Te₅, the best-measured film, while one laboratory's films and two Te-rich glasses mostly read high. It followed the changes among bulk Ge–Ga–Se glasses, but among like tellurides it did worse than assuming none. Other temperatures are unchecked, and many such glasses soften or crystallise below 600 K.", "at_300_k_w_per_m_k": 0.226, "along_x_y_and_z_at_300_k_w_per_m_k": [0.244, 0.196, 0.236], "by_temperature_w_per_m_k": {"100 K": 0.2, "150 K": 0.214, "200 K": 0.221, "250 K": 0.224, "300 K": 0.226, "400 K": 0.227, "500 K": 0.228, "600 K": 0.229}}, "run_times": ["r²SCAN+rVV10 relaxation, perturbation theory and Allen–Feldman sums in our DFT code (97 atoms): 738 s on 16 vCPUs (AMD EPYC)."]}